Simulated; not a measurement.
{"formula": "Sc5Pt4In", "space_group": "P4/mmm", "property": "plasma frequency and Fermi velocity", "method": {"name": "r²SCAN", "program": "The DFT code and BoltzTraP2 26.3.1", "known_error": "In our tests on 28 metals, its plasma frequencies missed the measured ones by 13% in the median and were mostly too high, most of all in the magnets Fe and FeSn, at 1.7 and 2.6 times the measured."}, "notes": ["BoltzTraP2 interpolated the bands from 1848 irreducible k-points. The sums over the Fermi surface are at 300 K, without spin–orbit coupling. The plasma frequency is Drude's, unscreened. All electrons are taken to have one mean free path λ, which isn't calculated. Correlations that make electrons heavier are left out."], "values": {"plasma_frequency_eV": 5.53, "rms_fermi_velocity_1e5_m_per_s": 6.3, "resistivity_times_mean_free_path_1e-16_ohm_m2": 10.7, "lowest_plasma_frequency_eV": 4.35, "highest_plasma_frequency_eV": 6.03, "resistivity_times_mean_free_path_along_best_axis_1e-16_ohm_m2": 9.26, "resistivity_times_mean_free_path_along_worst_axis_1e-16_ohm_m2": 15.3}, "structure": {"cell": {"a": 3.285, "c": 17.345}, "sites": [["Sc", "1a", 0, 0, 0], ["Sc", "2g", 0, 0, 0.1893], ["Sc", "2g", 0, 0, 0.3771], ["Pt", "2h", 0.5, 0.5, 0.0944], ["Pt", "2h", 0.5, 0.5, 0.2855], ["In", "1d", 0.5, 0.5, 0.5]], "relaxed_in": "r²SCAN", "starting_structure": "a calculated one from the Alexandria database"}, "ground_state": {"method": "r²SCAN", "program": "dft", "energy_above_hull_meV_per_atom": 29, "magnetic_order": "none"}, "notes_on_the_results": {"notes": ["The plasma frequency is 6.03 eV in the ab plane and 4.35 along c, with a root mean square of 5.53. On their own k-mesh, these sums have 0.55 states per eV and atom at the Fermi level.", "The resistivity times λ is 9.26 × 10⁻¹⁶ Ω m² in the ab plane and 15.3 along c, with a harmonic mean of 10.7."]}, "run_times": {"this_property": ["r²SCAN single point with band energies (10 atoms, 288 k-points, bands at 56 k-points): 32 s on 4 vCPUs (Intel Xeon).", "r²SCAN single point with band energies, 9 runs (10 atoms, 288 k-points): from 12 s (bands at 320 k-points) to 44 s (bands at 924 k-points) on 16 vCPUs, summing to 3.2 min.", "BoltzTraP2, band interpolation and Boltzmann transport, 5 runs (10 atoms, 9 bands): from 14 s (56 irreducible k-points) to 37 s (1,848 irreducible k-points) on 4 vCPUs (AMD EPYC), summing to 99 s.", "Together these used 60 vCPU-minutes."]}}